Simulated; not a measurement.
{"formula": "YRh2Sn", "space_group": "P6_3/mmc", "property": "plasma frequency and Fermi velocity", "method": {"name": "r²SCAN", "program": "The DFT code and BoltzTraP2 26.3.1", "known_error": "In our tests on 28 metals, its plasma frequencies missed the measured ones by 13% in the median and were mostly too high, most of all in the magnets Fe and FeSn, at 1.7 and 2.6 times the measured."}, "notes": ["BoltzTraP2 interpolated the bands from 288 irreducible k-points. The sums over the Fermi surface are at 300 K, without spin–orbit coupling. The plasma frequency is Drude's, unscreened. All electrons are taken to have one mean free path λ, which isn't calculated. Correlations that make electrons heavier are left out."], "caution": "The crystal's structure or ground state is in some doubt; see the notes after the results.", "values": {"plasma_frequency_eV": 4.02, "rms_fermi_velocity_1e5_m_per_s": 4.39, "resistivity_times_mean_free_path_1e-16_ohm_m2": 14.8, "lowest_plasma_frequency_eV": 3.15, "highest_plasma_frequency_eV": 4.38, "resistivity_times_mean_free_path_along_best_axis_1e-16_ohm_m2": 12.5, "resistivity_times_mean_free_path_along_worst_axis_1e-16_ohm_m2": 23.0}, "structure": {"cell": {"a": 4.457, "c": 8.997}, "sites": [["Y", "2c", "1/3", "2/3", 0.25], ["Rh", "4f", "1/3", "2/3", 0.5829], ["Sn", "2a", 0, 0, 0]], "relaxed_in": "r²SCAN", "starting_structure": "a calculated one from the Alexandria database"}, "ground_state": {"method": "r²SCAN", "program": "dft", "energy_above_hull_meV_per_atom": 39, "magnetic_order": "none"}, "notes_on_the_results": {"notes": ["The plasma frequency is 4.38 eV in the ab plane and 3.15 along c, with a root mean square of 4.02. On their own k-mesh, these sums have 0.62 states per eV and atom at the Fermi level.", "The resistivity times λ is 12.5 × 10⁻¹⁶ Ω m² in the ab plane and 23.0 along c, with a harmonic mean of 14.8.", "The remaining notes are on the crystal's structure and ground state.", "The crystal lies 39 meV per atom above another structure of this formula, one from OQMD in space group I4/mmm."]}, "run_times": {"this_property": ["r²SCAN single point with band energies, 2 runs (8 atoms, 405 k-points): 18 s (bands at 64 k-points) and 26 s (bands at 135 k-points) on 4 vCPUs (Intel Xeon).", "r²SCAN single point with band energies, 3 runs (8 atoms, 405 k-points): from 11 s (bands at 288 k-points) to 13 s (bands at 320 k-points) on 16 vCPUs (Intel Xeon), summing to 35 s.", "BoltzTraP2, band interpolation and Boltzmann transport, 3 runs (8 atoms, 6 bands): from 4 s (64 irreducible k-points) to 5 s (288 irreducible k-points) on 4 vCPUs (AMD EPYC), summing to 13 s.", "Together these used 13 vCPU-minutes."]}}